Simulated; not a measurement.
{"formula": "MgZn7Se8", "space_group": "F-43m", "property": "point defect", "of": {"defect": "La on Mg's site"}, "method": {"name": "r²SCAN supercell at one k-point, searched from several starting structures in PBEsol, corrected for its size, and set against HSE06's band edges, with the energies of the states that are stable or nearly so from a larger supercell of 128 atoms", "program": "VASP 6.6.1, with our DFT code for the band edges and the permittivity, and pydefect 0.10.1 for the correction", "known_error": "Twenty donors' levels were 0.15 eV from measured ones on average, but the seven deeper than 0.1 eV were 0.4 off and the worst 1.4; formation energies were 0.5 eV off for Schottky and Frenkel pairs, nearly all in halides, and a like calculation of neutral oxygen vacancies was 0.8 eV off; those tests had no larger supercell."}, "notes": ["Charges from +1 to −1 were calculated, in a supercell of 64 atoms whose images lie 11.4 Å apart. There, at one mean-value k-point, away from Γ, VASP relaxed eleven defect structures with PBEsol, and then, with r²SCAN, the best at each charge that the defect held. A relaxation stops, often at its first step in the second functional, once it is predicted to gain under 4 meV more in the first or 8 meV in the second, and that gain is counted. One that runs out of steps may have up to 50 meV left. The size correction (after Kumagai and Oba) uses a static permittivity of 9.1.", "The remaining notes are on the crystal's structure and ground state.", "The gap in r²SCAN is typically 20 to 30% too narrow, by our tests."], "caution": "Some of these results are doubtful; see the notes after them.", "values": {"host_band_gap_eV": 2.49, "stable_charges": [1, 0], "transition_levels": [{"charges": "+1/0", "above_valence_band_eV": 2.47, "below_conduction_band_eV": 0.02, "kind": "shallow donor"}], "formation_energy_with_fermi_level_at_valence_band_top_eV": {"+1": 0.4, "0": 2.86, "-1": 5.96}, "formation_energy_with_fermi_level_in_mid_gap_eV": 1.64, "growth_for_these_energies": {"favours_the_defect": "most", "chemical_potentials_from_elements_at_0_K_eV": {"La": -3.33, "Mg": -1.25}, "in_equilibrium_with": ["the phases into which the crystal would decompose, in its place", "solid MgSe from the Materials Project", "solid ZnSe from the Materials Project", "solid La₂Se₃ (structure by analogy)", "solid LaZn₁₃ from the Materials Project"]}}, "structure": {"cell": {"a": 11.402}, "sites": [["Mg", "4a", 0, 0, 0], ["Zn", "4b", 0.5, 0.5, 0.5], ["Zn", "24g", 0, 0.25, 0.25], ["Se", "16e", 0.128, 0.128, 0.128], ["Se", "16e", 0.6251, 0.6251, 0.6251]], "relaxed_in": "r²SCAN", "starting_structure": "an ordered model of a disordered alloy, made by putting other elements into a structure from the Materials Project or the Crystallography Open Database and relaxing it with the learned potential PET-OMat"}, "ground_state": {"method": "r²SCAN", "program": "our DFT code", "energy_above_hull_meV_per_atom": 9, "magnetic_order": "none"}, "notes_on_the_results": {"notes": ["Aligned by the mean electrostatic potential, HSE06's valence-band top lies 0.33 eV below r²SCAN's, and its conduction-band bottom 0.20 eV above r²SCAN's, whose gap is 1.95 eV with the supercell's settings. Unless it is said below, a deep level stays put while those edges move, so its depth changes by that edge's shift.", "With r²SCAN, VASP also relaxed the states that are stable or nearly so in a larger supercell, of 128 atoms whose images lie 16.1 Å apart, and corrected them likewise. That changed their energies by +0.08 eV at +1. The results include those changes, while the structures and any other state's energy are the first cell's. Counting from the valence-band top, the first cell alone gave (+1/0) shallow, about 0.024 eV from the conduction-band bottom by a hydrogen-like model.", "The level (+1/0) is shallow: no deeper state of its electron was found by a search that began in PBEsol, and a hydrogen-like model with a calculated band mass of 0.14 free-electron masses binds it by roughly 0.024 eV. No negative state was found to be stable in the gap (though the crossing (+1/−1) lies only 0.29 eV inside the conduction band).", "At a charge of +1, it has 4 Se at 2.78 to 3.00 Å, where Mg had 4 Se at 2.53 Å, and lies 0.8 Å off the site.", "At a charge of −1 it or the atoms near it can rearrange, but the best such structure that was found misses being stable by 0.60 eV where it comes nearest: it has 4 Se at 2.81 to 2.91 Å and 2 Zn at 3.06 to 3.34 Å, where Mg had 4 Se at 2.53 Å, and lies 0.3 Å off the site, and one Zn atom has moved 1.3 Å towards the defect's site.", "These energies put the crystal 9 meV per atom above its competing phases of other formulas, which is within the functional's error, so it is taken as level with them, which narrows the chemical potentials' range or fixes them.", "Where La has a partly filled d or f shell, its levels are less sure, since r²SCAN misplaces such a shell. At a charge of −1 the extra electrons spread widely from each of the search's usual starting structures that settled in PBEsol, whose conduction band lies too low. So three distorted starting structures were relaxed again at a k-point where that band lies 0.82 eV higher. The lowest structure that kept those electrons localised was relaxed in r²SCAN at the usual k-point, and kept them there too.", "Only the nearest neighbours are listed, so longer bonds may be left out. HSE06 often makes so wide a gap too narrow, by a few tenths of an eV or, in the widest, by over 2 eV, so levels may lie further from one edge or both than is given, and one just inside the true gap may be missed. The edges' error also passes into the formation energies of charged states, and of those with a shallow or localised carrier.", "The functionals r²SCAN, HSE06 and DD-RSH-CAM agree that this defect can turn positive (a donor level), and that it is stable at a charge of +1 and 0. A level counts here however deep it is, and needn't dope the crystal. The one level that can be compared is (+1/0): r²SCAN, HSE06 and DD-RSH-CAM make it shallow by the same hydrogen-like model, and differ by under 1% of the gap. These results aren't independent: each hybrid starts from r²SCAN's structures and spins and tries no other charge, and r²SCAN takes HSE06's band edges.", "Across a series of dopants on Mg's site in this crystal, r²SCAN and HSE06 agree on the trend of the levels that both give as values. Among 6 dopants, 12 pairs of those levels have the same charges and lie at least 5% of the gap apart in some functional, and both put 12 of these pairs in the same order. That leaves out any level that one of them doesn't settle, on which they may agree less. On whether a dopant can turn positive, negative, both or neither anywhere in the gap, they agree for 6 of the 6 whose stable charges both give. DD-RSH-CAM has too few of those levels to be compared."]}, "run_times": {"this_property": ["Our DFT code, r²SCAN single point (16 atoms, 3×3×3 k-mesh): 11 s on 4 vCPUs (AMD EPYC).", "Our DFT code, HSE06 single point with band energies (16 atoms, 3×3×3 k-mesh, bands at 1 k-point): 47 s on 16 vCPUs (AMD EPYC).", "Our DFT code, r²SCAN single point with band energies (16 atoms, 4×4×4 k-mesh, bands at 4 k-points): 15 s on 4 vCPUs (AMD EPYC).", "Our DFT code, r²SCAN DFPT Γ-point phonons, permittivity and Born charges with their ground state (16 atoms, 4×4×4 k-mesh, further k-points of its own for the field's response): 81 s on 16 vCPUs (AMD EPYC).", "pydefect, finite-size charge corrections, 13 runs: 1 to 3 s each on 4 vCPUs, summing to 29 s.", "Its runs, timed or not, include those on the perfect crystal, and any on an element, but not those behind its hull of competing phases."]}}